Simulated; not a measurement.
{"material": "amorphous SiO₂/largely crystalline HfO₂ with an oxide layer of 75% Dy and 25% Cs", "family": "dipole layers between amorphous silica and largely crystalline hafnia", "design": {"dopant": "Dy", "codopant": "Cs", "share": 25}, "added_cations_1e14_per_cm2": {"Cs": 1.81, "Dy": 5.44}, "method": "Learned potentials made this structure. NEP89 quenched the two films, and PET-MAD relaxed them, and then, with every mass set to 25 u, melted the middle of the stack at 5000 K, held it at 3200 K for 4.5 ps, cooled it to 1400 K in 9 ps and then to 100 K, and relaxed it. r²SCAN in our DFT code at 500 eV (PAW, Γ point, dipole correction) then relaxed it for up to 12 steps, towards 0.12 eV/Å. Atoms tagged 0 stayed where the potentials put them, and those tagged 2 moved as one body. The undoped stacks' and crystalline oxides' values were calculated beforehand in our DFT code, with the same PAW files. A threshold shift is the vacuum step of a blank, which is the same stack with a layer of HfO₂, less this stack's. The learned potential is poor for open 4f shells, so it melted Y in place of Dy, and only the DFT relaxation tells the two apart. There Dy is trivalent, with its 4f electrons held in the core, so their levels are left out of the gap.", "check_against_measurements": "This method missed its check: for six elements, differences between mean shifts were 0.32 V off, where 0.25 was allowed and predicting no change gives 0.44. That supports a large change's direction, and not its size. The other quantities are unchecked. No measured shift was compared for Cs. Measured with Dy alone, in other stacks: about −0.25 V from a 1 nm cap, of which an unknown share reached the interface (Van Elshocht et al., Journal of Vacuum Science and Technology B 27, 209, 2009).", "limits": "There is no silicon channel, gate metal or fixed charge, and the layer was put at the interface by hand. The potentials have no explicit long-range electrostatics. PET-MAD's energies favour large dipoles more than r²SCAN's do, so it probably exaggerates differences between layers. The slab's free faces can set its gap. The melt's height is fixed by an assumed volume for each oxide, which the added thickness mostly repeats.", "note": "This is one small glass. Its step scatters from glass to glass by 0.6 to 1.2 V, depending on the layer, so only the mean of many is a prediction. A state's shares are as our DFT code divides it among the atoms, and another division would give other shares.", "caution": "Some of these results are doubtful; see the notes after them.", "zero_of_the_shifts": "The blank only adds HfO₂ to HfO₂, which should shift nothing, yet its vacuum step lies 0.26 ± 0.05 V from that of the stack with no layer, for an unknown cause. So the zero of these shifts is unsure by about that much, and those from the blank were mostly more negative than the measured ones.", "threshold_shift_of_all_cells_V": {"mean": -0.76, "standard_error": 0.079, "cells": 125, "mean_from_the_stack_with_no_layer": -0.489}, "r2SCAN": {"vacuum_step_hafnia_less_silica_eV": -1.139, "slab_gap_eV": 4.255, "highest_filled_state_shares": {"O": 0.94, "Si": 0.03, "Hf": 0.02, "Cs": 0.0, "Dy": 0.01}, "lowest_empty_state_shares": {"O": 0.4, "Si": 0.0, "Hf": 0.6, "Cs": 0.0, "Dy": 0.0}, "threshold_shift_V": -0.757, "largest_force_left_eV_per_angstrom": 2.038, "dopants": {"Cs": {"effective_coordination_number": 6.89, "oxygen_bond_angstrom": 3.137, "share_of_its_oxygens_on_Si": 0.93, "share_of_its_oxygens_on_Hf": 0.13}, "Dy": {"effective_coordination_number": 5.84, "oxygen_bond_angstrom": 2.273, "share_of_its_oxygens_on_Si": 0.57, "share_of_its_oxygens_on_Hf": 0.57}}, "Si_O_Si_bridges": 40, "oxygens_on_one_Si": 17, "O_O_bonds": 0}, "structure_from_the_learned_potentials": {"cell_angstrom": [10.5, 10.5, 29.0], "elements": "O O O O Si Si O Si Si Si Si O O Si O O O O Si O O O Si O O O Si Si O Si Si Si Si O O O O Si O O O Si O Si O O O O Si O O O O O O Si Si O Si O O O O O Si O O O O Si O O Hf O O O O O O O O O O O O O O Hf O Hf O Hf O O Hf O O O O O Hf Hf O Hf O O O O O Hf O Hf Hf Hf O Hf O Hf O Hf O O O O O O Hf Hf Hf O Hf O O O Hf Hf Hf O O O O Hf Hf O O O O Cs O Cs O O Dy Dy O O Dy O Dy Dy Dy O", "tags": "111001101011111101001001001001000101011101111011100000110100111010100101112111121122211222112212121121212222222112221212121211122212112121121112111111111111111111", "positions_angstrom": [[1.465, 4.171, 11.097], [9.633, 6.43, 12.198], [3.064, 2.271, 11.881], [1.158, 9.436, 7.134], [10.282, 9.322, 7.94], [6.756, 5.944, 15.173], [2.974, 0.013, 13.21], [3.871, 9.848, 6.448], [2.411, 3.679, 12.33], [7.702, 5.45, 6.4], [3.113, 0.606, 9.023], [1.802, 6.53, 12.58], [0.852, 6.53, 10.156], [8.631, 10.219, 13.304], [4.04, 6.819, 10.931], [3.624, 4.761, 12.559], [6.388, 6.367, 6.2], [0.653, 8.608, 11.875], [8.786, 3.986, 8.793], [4.925, 8.612, 6.278], [10.318, 4.443, 8.983], [4.45, 1.598, 8.77], [5.206, 7.167, 6.961], [0.982, 0.581, 11.582], [5.641, 7.363, 8.526], [8.546, 9.056, 5.36], [3.424, 6.4, 12.399], [4.771, 2.083, 7.256], [7.656, 3.997, 5.665], [1.127, 4.983, 9.696], [1.164, 9.407, 5.522], [3.706, 4.853, 7.856], [9.131, 0.048, 5.763], [4.782, 5.001, 9.096], [3.899, 6.18, 6.921], [8.171, 3.757, 10.261], [9.299, 10.493, 7.393], [9.736, 4.112, 16.493], [7.253, 7.475, 14.672], [7.077, 4.99, 13.939], [9.624, 7.906, 7.48], [0.013, 9.886, 11.087], [3.891, 7.286, 13.675], [1.605, 2.5, 15.172], [3.422, 0.028, 10.561], [0.422, 7.996, 5.114], [1.735, 1.292, 8.851], [6.556, 6.318, 10.777], [5.266, 6.377, 9.857], [3.931, 3.467, 7.025], [6.352, 2.299, 7.124], [4.395, 0.877, 6.213], [0.125, 0.099, 5.057], [2.744, 9.601, 5.263], [5.249, 6.024, 15.73], [2.629, 0.698, 11.803], [9.46, 7.758, 5.844], [9.018, 10.147, 11.715], [7.792, 2.586, 6.471], [8.871, 6.288, 5.624], [9.248, 4.533, 18.045], [2.954, 2.081, 15.983], [7.653, 5.944, 16.538], [8.246, 1.367, 5.481], [6.776, 9.008, 14.966], [8.867, 2.793, 7.682], [0.812, 1.103, 14.933], [2.251, 5.004, 8.555], [7.91, 5.144, 8.005], [0.53, 6.969, 11.684], [3.472, 9.816, 8.036], [10.331, 9.485, 9.545], [1.892, 9.176, 17.986], [2.844, 9.337, 16.003], [1.632, 9.473, 23.941], [3.73, 4.319, 18.23], [1.222, 4.609, 19.113], [6.459, 4.28, 18.354], [5.951, 5.977, 20.108], [6.875, 5.975, 23.943], [3.291, 9.385, 20.268], [5.742, 2.225, 19.612], [1.947, 7.723, 22.124], [9.69, 9.478, 23.891], [9.686, 5.982, 23.898], [8.433, 0.644, 18.166], [8.597, 2.536, 20.324], [5.727, 0.725, 23.512], [4.477, 4.232, 21.93], [8.319, 5.978, 22.421], [6.213, 7.667, 18.28], [4.751, 7.732, 19.842], [4.477, 0.725, 21.926], [7.203, 4.227, 22.128], [4.323, 0.446, 16.343], [7.202, 0.726, 22.127], [3.367, 6.117, 20.228], [4.433, 5.985, 23.889], [3.576, 7.831, 18.096], [1.037, 7.388, 18.774], [5.731, 4.227, 23.515], [4.499, 0.588, 19.793], [7.201, 7.727, 22.13], [4.96, 4.12, 19.804], [1.95, 0.725, 22.123], [9.729, 0.727, 21.937], [9.689, 2.476, 23.892], [6.876, 9.477, 23.943], [1.948, 4.229, 22.118], [3.065, 9.474, 22.407], [4.434, 9.478, 23.88], [9.619, 0.79, 19.82], [3.876, 7.417, 15.671], [0.484, 0.725, 23.518], [9.728, 4.229, 21.938], [5.727, 7.726, 23.516], [0.348, 9.23, 16.62], [0.485, 4.226, 23.519], [8.517, 9.448, 20.248], [0.482, 7.724, 23.522], [0.355, 2.198, 19.211], [1.631, 5.972, 23.942], [5.882, 9.496, 20.089], [1.632, 2.479, 23.935], [8.758, 7.814, 18.22], [5.684, 1.745, 15.906], [7.41, 5.994, 18.584], [3.068, 5.976, 22.41], [8.317, 9.477, 22.42], [4.434, 2.477, 23.88], [9.976, 4.038, 19.831], [6.876, 2.476, 23.939], [8.723, 2.848, 16.258], [5.612, 0.174, 17.933], [8.319, 2.476, 22.418], [9.948, 7.928, 19.828], [3.066, 2.478, 22.405], [3.3, 2.414, 20.25], [8.882, 5.986, 20.184], [9.73, 7.724, 21.937], [0.466, 9.777, 19.419], [2.484, 5.962, 18.337], [7.191, 9.408, 18.505], [4.476, 7.725, 21.928], [7.072, 9.718, 13.532], [2.368, 6.38, 16.354], [1.722, 3.38, 13.807], [5.895, 2.335, 13.144], [8.658, 1.155, 13.974], [6.709, 10.055, 9.547], [7.734, 9.47, 16.226], [9.636, 9.266, 14.222], [9.387, 0.668, 15.955], [2.252, 2.682, 18.261], [0.758, 3.298, 16.393], [5.254, 9.187, 15.465], [1.411, 9.586, 14.308], [3.073, 0.506, 18.135], [6.874, 2.309, 17.612], [7.937, 5.22, 11.874], [9.347, 7.511, 15.997], [9.999, 5.46, 15.681]]}, "structure_after_r2SCAN": {"cell_angstrom": [10.5, 10.5, 29.0], "elements": "O O O O Si Si O Si Si Si Si O O Si O O O O Si O O O Si O O O Si Si O Si Si Si Si O O O O Si O O O Si O Si O O O O Si O O O O O O Si Si O Si O O O O O Si O O O O Si O O Hf O O O O O O O O O O O O O O Hf O Hf O Hf O O Hf O O O O O Hf Hf O Hf O O O O O Hf O Hf Hf Hf O Hf O Hf O Hf O O O O O O Hf Hf Hf O Hf O O O Hf Hf Hf O O O O Hf Hf O O O O Cs O Cs O O Dy Dy O O Dy O Dy Dy Dy O", "tags": "111001101011111101001001001001000101011101111011100000110100111010100101112111121122211222112212121121212222222112221212121211122212112121121112111111111111111111", "positions_angstrom": [[1.654, 4.176, 10.956], [9.763, 6.964, 12.023], [3.633, 2.506, 11.633], [1.158, 9.436, 7.134], [10.282, 9.322, 7.94], [7.147, 6.023, 14.618], [3.928, 0.487, 13.452], [3.871, 9.848, 6.448], [2.749, 3.813, 12.089], [7.702, 5.45, 6.4], [3.386, 0.39, 9.271], [1.826, 6.652, 12.379], [0.83, 6.563, 9.996], [9.234, 10.469, 12.857], [3.97, 7.006, 10.679], [3.795, 5.042, 12.358], [6.388, 6.367, 6.2], [1.188, 8.824, 11.49], [8.786, 3.986, 8.793], [4.925, 8.612, 6.278], [10.332, 4.383, 8.987], [4.45, 1.598, 8.77], [5.206, 7.167, 6.961], [1.835, 0.539, 11.979], [5.641, 7.363, 8.526], [8.546, 9.056, 5.36], [3.433, 6.632, 12.186], [4.771, 2.083, 7.256], [7.656, 3.997, 5.665], [1.124, 5.014, 9.657], [1.164, 9.407, 5.522], [3.706, 4.853, 7.856], [9.131, 0.048, 5.763], [4.796, 4.992, 9.083], [3.899, 6.18, 6.921], [8.173, 3.859, 10.262], [9.299, 10.493, 7.393], [10.212, 4.196, 15.915], [7.564, 7.45, 13.83], [7.468, 4.845, 13.58], [9.624, 7.906, 7.48], [0.809, 10.291, 10.714], [3.901, 7.67, 13.319], [2.06, 2.582, 14.841], [4.1, 0.059, 10.75], [0.422, 7.996, 5.114], [1.83, 0.661, 9.624], [6.506, 6.399, 10.778], [5.249, 6.398, 9.819], [3.931, 3.467, 7.025], [6.352, 2.299, 7.124], [4.395, 0.877, 6.213], [0.125, 0.099, 5.057], [2.744, 9.601, 5.263], [5.63, 6.08, 15.103], [3.411, 0.912, 11.99], [9.46, 7.758, 5.844], [9.848, 10.841, 11.374], [7.792, 2.586, 6.471], [8.871, 6.288, 5.624], [9.765, 4.782, 17.422], [3.481, 2.308, 15.56], [8.089, 6.168, 15.914], [8.246, 1.367, 5.481], [7.265, 9.008, 14.257], [8.867, 2.793, 7.682], [1.36, 1.134, 14.738], [2.251, 5.004, 8.555], [7.91, 5.144, 8.005], [0.677, 7.28, 11.442], [3.472, 9.816, 8.036], [10.428, 9.374, 9.484], [2.441, 9.24, 17.504], [3.357, 9.383, 15.584], [2.16, 9.504, 23.294], [4.219, 4.372, 17.639], [1.722, 4.613, 18.665], [6.978, 4.322, 17.679], [6.48, 6.0, 19.48], [7.403, 6.006, 23.296], [3.759, 9.398, 19.58], [6.245, 2.249, 18.901], [2.475, 7.754, 21.477], [10.218, 9.509, 23.244], [10.214, 6.014, 23.251], [8.821, 0.682, 17.568], [9.058, 2.58, 19.691], [6.255, 0.757, 22.865], [5.005, 4.264, 21.284], [8.847, 6.01, 21.774], [6.666, 7.679, 17.634], [5.27, 7.735, 19.214], [5.005, 0.757, 21.279], [7.731, 4.259, 21.481], [4.764, 0.578, 15.536], [7.73, 0.758, 21.48], [3.895, 6.145, 19.624], [4.961, 6.016, 23.242], [4.081, 7.802, 17.493], [1.57, 7.437, 18.282], [6.259, 4.258, 22.868], [5.01, 0.625, 19.103], [7.729, 7.758, 21.483], [5.487, 4.154, 19.153], [2.478, 0.757, 21.477], [10.257, 0.758, 21.29], [10.217, 2.508, 23.245], [7.404, 9.508, 23.296], [2.476, 4.26, 21.471], [3.593, 9.506, 21.76], [4.962, 9.509, 23.234], [10.047, 0.827, 19.187], [4.304, 7.513, 15.317], [1.012, 0.756, 22.872], [10.256, 4.26, 21.292], [6.255, 7.757, 22.869], [0.883, 9.176, 16.058], [1.013, 4.257, 22.872], [8.978, 9.482, 19.608], [1.01, 7.755, 22.875], [0.741, 2.233, 18.49], [2.159, 6.003, 23.295], [6.358, 9.538, 19.408], [2.16, 2.51, 23.288], [9.251, 7.844, 17.579], [6.18, 1.797, 15.137], [7.92, 6.038, 17.947], [3.596, 6.008, 21.763], [8.845, 9.508, 21.773], [4.962, 2.509, 23.233], [10.415, 4.086, 19.188], [7.404, 2.508, 23.292], [9.266, 2.881, 15.818], [6.069, 0.204, 17.199], [8.847, 2.508, 21.771], [10.413, 7.979, 19.188], [3.594, 2.509, 21.758], [3.842, 2.45, 19.643], [9.348, 6.033, 19.586], [10.258, 7.755, 21.29], [0.912, 9.845, 18.794], [2.923, 5.96, 17.804], [7.64, 9.431, 17.795], [5.004, 7.756, 21.281], [7.708, 9.784, 12.87], [2.797, 6.38, 15.832], [2.026, 3.4, 13.468], [6.674, 2.415, 12.349], [9.049, 1.288, 13.729], [7.197, 9.734, 9.886], [8.208, 9.348, 15.573], [10.196, 9.464, 13.747], [9.906, 0.606, 15.549], [2.739, 2.712, 17.757], [1.258, 3.471, 15.992], [5.751, 9.271, 14.744], [1.953, 9.652, 13.866], [3.545, 0.581, 17.553], [7.315, 2.339, 16.871], [8.183, 5.556, 11.704], [9.857, 7.55, 15.334], [10.393, 5.455, 14.963]]}, "notes_on_the_results": {"known_limit": "Where our DFT code holds a lanthanide's 4f shell in the core, it uses pslibrary's PAW files with an added f projector. That projector was set by agreement with VASP, so a repeat in VASP isn't wholly independent. "}, "run_times": ["melt and quench of 2 cells with the learned potential PET-MAD, 64 runs (162 atoms): 1,912 to 5,877 s each on 4 vCPUs (AMD EPYC, Intel Xeon).", "r²SCAN relaxation in our DFT code, 126 runs (162 atoms): 134 to 1,678 s each on 16 vCPUs (AMD EPYC, Intel Xeon).", "HSE06 single point in our DFT code, 4 runs (162 atoms): 499 to 772 s each on 16 vCPUs (AMD EPYC)."]}